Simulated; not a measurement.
{"formula": "BaCuH3", "space_group": "Cmc2_1", "property": "refractive index and optical absorption", "method": {"name": "r²SCAN by independent particles, moved to HSE06's gap, without excitons, local fields, phonons or spin–orbit coupling", "program": "dft", "known_error": "In our tests on 54 crystals with direct gaps over 1.2 eV, it missed the refractive index measured below the gap by 3% on average, while Abbe numbers were about a quarter too high, and absorption near the edge was often only half the measured."}, "notes": ["The onsets share the error of HSE06's gap. In our tests on 80 compounds of Cu or Ag, HSE06 missed the measured gap by 0.35 eV on average, and was usually too narrow.", "Coordinates of k are in the reciprocal axes of the conventional cell.", "The remaining notes are on the crystal's structure and ground state.", "The gap in r²SCAN is typically 20 to 30% too narrow, by our tests."], "values": {"refractive_index_at_long_wavelengths": 2.3, "electronic_permittivity": 5.31, "refractive_index_at_589_nm": 2.54, "refractive_index_at_589_nm_by_polarisation": {"along a": 2.52, "along b": 2.52, "along c": 2.56}, "birefringence_at_long_wavelengths": 0.027, "birefringence_at_589_nm": 0.039, "abbe_number": null, "onset_of_direct_absorption_at_1_per_μm_eV": 2.73, "onset_above_band_gap_eV": 0.28, "onset_of_direct_absorption_at_10_per_μm_eV": 3.01, "direct_absorption_at_589_nm_per_μm": 0, "efficiency_of_an_ideal_solar_cell_0.5_μm_thick_by_direct_absorption_percent": 8.7}, "structure": {"cell": {"a": 5.19, "b": 11.319, "c": 4.832}, "sites": [["Ba", "4a", 0, 0.1392, 0], ["Cu", "4a", 0, 0.4338, 0.0381], ["H", "4a", 0, 0.4374, 0.3861], ["H", "8b", 0.2457, 0.1466, 0.4922]], "relaxed_in": "r²SCAN", "starting_structure": "a guess, made by putting other elements into another crystal's structure, and relaxing or resizing it with learned potentials"}, "ground_state": {"method": "r²SCAN", "program": "dft", "energy_above_hull_meV_per_atom": 0, "magnetic_order": "none"}, "notes_on_the_results": {"notes": ["Every transition is moved up by 0.66 eV, which makes the least direct gap 2.44 eV, as in HSE06. That is also its band gap.", "The transition across r²SCAN's least direct gap, at the zone-boundary point k = (0, 1, 0), is forbidden or nearly so: its Kane energy 2|p|²/m is under 0.01 eV. The first transition at that point whose mean Kane energy is 1 eV or more lies 0.60 eV higher.", "Some polarisation reaches 1 per μm at 2.62 eV, and at 2.83 eV all of them do, a spread of 0.20 eV. By axis, it is first reached at 2.62 eV along a, 2.75 eV along b and 2.83 eV along c.", "Up to 9 eV, the mean ε₂, smoothed by 0.1 eV, has peaks of 8.0 at 3.6 eV and 4.6 at 6.5 eV.", "The mean index rises by 0.2778 from 656 to 486 nm, for an Abbe number of 5.5, which doesn't count, since the crystal absorbs at or near those wavelengths.", "Sunlight (AM1.5G) offers 6.9 mA/cm² above the band gap of 2.44 eV, of which a film 500 nm thick on a mirror, with no reflection at its front, absorbs 4.4. With only the radiative loss of a perfect absorber with that gap, a film's efficiency would be 8.7%."]}, "run_times": {"this_property": ["HSE06 single point with band energies (10 atoms, 90 k-points, bands at 7 k-points): 14 s on 16 vCPUs (AMD EPYC).", "r²SCAN single point with independent-particle optics (10 atoms, 120 k-points, 60-point k-mesh for the optics, 73 bands, k·p interpolation between the k-points): 22 s on 4 vCPUs (AMD EPYC).", "r²SCAN single point with independent-particle optics (10 atoms, 120 k-points, 1 k-point for the optics, 25 empty bands): 16 s on 4 vCPUs (AMD EPYC).", "Together these used 6.3 vCPU-minutes."]}}